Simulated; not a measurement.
{"formula": "Mn2ZrF8", "space_group": "I-4", "property": "infrared spectrum", "method": {"name": "r²SCAN+U (U = 1.7 eV on Mn), from the harmonic vibrations at Γ and the Born charges, with those charges from Berry phases, and with the electronic permittivity in HSE06", "program": "dft", "known_error": "In our tests of r²SCAN on 200 measured infrared and Raman lines of 41 crystals, half of the frequencies were within 1.6% and nine in ten within 7%, soft ones worst, but no intensity was compared with a measurement; none of those tests was on a magnet."}, "notes": ["In our tests HSE06's electronic permittivity was 5% below the measured one in MnO, and 7 to 25% below PBEsol+U's in four oxides.", "By symmetry, the optical modes are 7A, seen in Raman spectra alone; and 7B + 8E, seen in both Raman and infrared spectra.", "Only a few kinds of bond are examined in naming a mode's motion, so it may also stretch others.", "The lines are at their harmonic, transverse frequencies. Stability away from Γ wasn't calculated. Intensities are areas, averaged over directions and for a mole of the formula as it's written. A relative one has the largest as 100, and is null where symmetry forbids the line. Brackets give the direction of the field that is absorbed. Only the main shares of the kinetic energy are given.", "The remaining notes are on the crystal's structure and ground state.", "In our tests on five chlorides and bromides, the gap in r²SCAN with a U was up to 1.5 eV too narrow. We have tested no fluoride, whose gap may be several eV too narrow.", "r²SCAN+U can choose the wrong magnetic order, or give one to a crystal that really has none."], "caution": "Some of these results are doubtful; see the notes after them.", "structure": {"cell": {"a": 4.996, "c": 10.87}, "sites": [["Mn", "4e", 0, 0, 0.3229], ["Zr", "2a", 0, 0, 0], ["F", "8g", 0.182, 0.189, 0.1682], ["F", "8g", 0.2241, 0.7627, 0.5612]], "relaxed_in": "r²SCAN+U (U = 1.7 eV on Mn)", "starting_structure": "a calculated one from the Open Quantum Materials Database"}, "values": {"infrared_active_lines": 15, "strongest_line_cm-1": 500, "its_intensity_km_per_mol": 1370, "total_intensity_km_per_mol": 3685, "highest_polar_longitudinal_frequency_cm-1": 625, "lines": [{"frequency_cm-1": 15, "symmetry": "A", "relative_intensity": null, "raman_active": true, "kinetic_energy": "F 100%"}, {"frequency_cm-1": 106, "symmetry": "E (⊥ c)", "relative_intensity": 36, "raman_active": true, "kinetic_energy": "F 59%, Mn 41%"}, {"frequency_cm-1": 124, "symmetry": "B (∥ c)", "relative_intensity": 0, "raman_active": true, "kinetic_energy": "F 100%"}, {"frequency_cm-1": 157, "symmetry": "E (⊥ c)", "relative_intensity": 5, "raman_active": true, "kinetic_energy": "F 87%"}, {"frequency_cm-1": 172, "symmetry": "A", "relative_intensity": null, "raman_active": true, "kinetic_energy": "Mn 58%, F 42%"}, {"frequency_cm-1": 177, "symmetry": "B (∥ c)", "relative_intensity": 36, "raman_active": true, "kinetic_energy": "F 70%, Mn 23%"}, {"frequency_cm-1": 184, "symmetry": "E (⊥ c)", "relative_intensity": 0, "raman_active": true, "kinetic_energy": "Mn 63%, F 27%"}, {"frequency_cm-1": 257, "symmetry": "A", "relative_intensity": null, "raman_active": true, "kinetic_energy": "F 100%"}, {"frequency_cm-1": 263, "symmetry": "E (⊥ c)", "relative_intensity": 25, "raman_active": true, "kinetic_energy": "F 63%, Zr 31%"}, {"frequency_cm-1": 273, "symmetry": "B (∥ c)", "relative_intensity": 4, "raman_active": true, "kinetic_energy": "Zr 59%, Mn 30%", "motion": "stretches Zr–F"}, {"frequency_cm-1": 285, "symmetry": "E (⊥ c)", "relative_intensity": 16, "raman_active": true, "kinetic_energy": "F 47%, Mn 42%", "motion": "stretches Mn–F"}, {"frequency_cm-1": 287, "symmetry": "B (∥ c)", "relative_intensity": 0, "raman_active": true, "kinetic_energy": "F 99%"}, {"frequency_cm-1": 291, "symmetry": "E (⊥ c)", "relative_intensity": 1, "raman_active": true, "kinetic_energy": "F 93%"}, {"frequency_cm-1": 295, "symmetry": "A", "relative_intensity": null, "raman_active": true, "kinetic_energy": "F 60%, Mn 40%", "motion": "stretches Mn–F"}, {"frequency_cm-1": 312, "symmetry": "A", "relative_intensity": null, "raman_active": true, "kinetic_energy": "F 100%", "motion": "stretches Zr–F"}, {"frequency_cm-1": 329, "symmetry": "E (⊥ c)", "relative_intensity": 1, "raman_active": true, "kinetic_energy": "F 98%", "motion": "stretches Mn–F"}, {"frequency_cm-1": 339, "symmetry": "B (∥ c)", "relative_intensity": 12, "raman_active": true, "kinetic_energy": "F 93%"}, {"frequency_cm-1": 376, "symmetry": "A", "relative_intensity": null, "raman_active": true, "kinetic_energy": "F 99%", "motion": "stretches Mn–F"}, {"frequency_cm-1": 387, "symmetry": "B (∥ c)", "relative_intensity": 21, "raman_active": true, "kinetic_energy": "F 90%", "motion": "stretches Mn–F"}, {"frequency_cm-1": 500, "symmetry": "E (⊥ c)", "relative_intensity": 100, "raman_active": true, "kinetic_energy": "F 83%, Zr 16%", "motion": "stretches Zr–F"}, {"frequency_cm-1": 530, "symmetry": "B (∥ c)", "relative_intensity": 12, "raman_active": true, "kinetic_energy": "F 96%", "motion": "stretches Zr–F and Mn–F"}, {"frequency_cm-1": 596, "symmetry": "A", "relative_intensity": null, "raman_active": true, "kinetic_energy": "F 99%", "motion": "stretches Zr–F and Mn–F"}]}, "ground_state": {"method": "r²SCAN+U", "program": "dft", "energy_above_hull_meV_per_atom": 0, "magnetic_order": "antiferromagnetic"}, "notes_on_the_results": {"notes": ["The Born charges, as means over directions and each element's atoms, are 2.50 for Mn, 4.76 for Zr and −1.22 for F. A line's dipole needn't follow from the mean Born charges, since their principal values run from −2.31 to −0.66 for F.", "The lowest vibration at Γ, at 15 cm⁻¹, is too near zero to tell whether the crystal would distort.", "The remaining notes are on the crystal's structure and ground state.", "The crystal's structure is within 0.1 Å of space group I-42m."]}, "run_times": {"this_property": ["r²SCAN+U finite-difference Γ-point phonons with their ground state (22 atoms, 75 k-points, spin-polarised): 4.2 min on 16 vCPUs (Intel Xeon).", "r²SCAN+U single point with Berry-phase polarisation (22 atoms, 75 k-points, spin-polarised): 16 s on 4 vCPUs (AMD EPYC).", "r²SCAN+U single point with Berry-phase polarisation, 17 runs (22 atoms, 75 k-points, spin-polarised): 25 to 53 s each on 16 vCPUs (Intel Xeon), summing to 11 min.", "HSE06 single point (22 atoms, 8 k-points, spin-polarised): 14 s on 16 vCPUs (Intel Xeon).", "HSE06 DFPT permittivity and Born charges with their ground state (22 atoms, 8 k-points, further k-points of its own for the field's response, spin-polarised): 5.3 min on 16 vCPUs (Intel Xeon).", "Together these used 5.4 vCPU-hours."]}}